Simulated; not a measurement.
{"formula": "C40H26Br2", "space_group": "C2", "property": "band gap under pressure", "method": {"name": "r²SCAN+rVV10, from cells of slightly less and more volume with the shape and atoms relaxed, at 0 K", "program": "dft", "known_error": "In our tests of r²SCAN on nine mostly stiff crystals without moments, the gap's dE/d ln V was on average 1.0 eV from the measured one and its dE/dP 7 meV per GPa, though a soft crystal's error per GPa can be many times that."}, "notes": ["Its molecules, chains or layers are only weakly bound to one another, so the modulus, and any slope per GPa, is rough.", "The remaining notes are on the crystal's structure and ground state.", "In a crystal of molecules, the gap in r²SCAN+rVV10 was typically 35 to 45% narrower than by G₀W₀ in our tests."], "caution": "Some of these results are doubtful; see the notes after them.", "structure": {"cell": {"a": 25.576, "b": 5.44, "c": 10.976, "beta": 110.98}, "sites": [["C", "4c", 0.021, -0.0004, 0.2383], ["C", "4c", 0.0268, 0.7795, 0.0429], ["C", "4c", 0.0351, 0.0241, 0.3721], ["C", "4c", 0.0408, 0.8018, 0.1859], ["C", "4c", 0.0692, 0.8495, 0.4564], ["C", "4c", 0.0758, 0.6303, 0.2714], ["C", "4c", 0.075, 0.7822, 0.9982], ["C", "4c", 0.08, 0.6132, 0.9066], ["C", "4c", 0.0894, 0.6526, 0.4053], ["C", "4c", 0.1151, 0.9693, 0.044], ["C", "4c", 0.123, 0.6391, 0.859], ["C", "4c", 0.1376, 0.4827, 0.7625], ["C", "4c", 0.1574, 1, 0.9943], ["C", "4c", 0.1608, 0.8364, 0.9], ["C", "4c", 0.188, 0.6126, 0.7528], ["C", "4c", 0.2001, 0.8242, 0.8317], ["C", "4c", 0.2212, 0.5486, 0.6821], ["C", "4c", 0.2235, 0.4202, 0.2389], ["C", "4c", 0.2346, 0.2035, 0.311], ["C", "4c", 0.2437, 0.9802, 0.8343], ["H", "4c", 0.0056, 0.1348, 0.8276], ["H", "4c", 0.0199, 0.1813, 0.4104], ["H", "4c", 0.0497, 0.4661, 0.8728], ["H", "4c", 0.0801, 0.8686, 0.5611], ["H", "4c", 0.092, 0.4763, 0.2329], ["H", "4c", 0.1032, 0.4731, 0.6679], ["H", "4c", 0.1166, 0.5167, 0.4693], ["H", "4c", 0.1116, 0.0962, 0.1169], ["H", "4c", 0.1468, 0.2924, 0.7958], ["H", "4c", 0.187, 0.1498, 0.0284], ["H", "4c", 0.1893, 0.5392, 0.238], ["H", "4c", 0.2138, 0.3827, 0.6239], ["H", "4c", 0.2471, 0.6462, 0.1071], ["Br", "4c", 0.1863, 0.1026, 0.3991]], "relaxed_in": "r²SCAN+rVV10", "starting_structure": "a measured one from the Crystallography Open Database"}, "values": {"gap_slope_with_pressure_meV_per_GPa": -120, "gap_slope_with_log_volume_eV": 1.27, "least_direct_gap_slope_with_log_volume_eV": 0.59, "hydrostatic_bulk_modulus_GPa": 10.5}, "ground_state": {"method": "r²SCAN+rVV10", "program": "dft", "energy_above_hull_meV_per_atom": 168, "band_gap_eV": 2.46, "magnetic_order": "none"}, "notes_on_the_results": {"notes": ["With 2% less and more volume (steps of 0.02 in ln V), and the shape and atoms relaxed, the pressure changes by +0.23 and −0.19 GPa, which is a bulk modulus of 10.5 GPa. Each 1% of volume changes a by 0.22%, b by 0.54% and c by 0.20%, and the angles too.", "The r²SCAN+rVV10 gap changes by −26 meV when squeezed and by +25 meV when stretched, so dE/d ln V is 1.27 eV and dE/dP is −120.2 meV per GPa.", "The least direct gap changes by −12 meV when squeezed and by +11 meV when stretched, so its dE/d ln V is 0.59 eV and its dE/dP is −55.6 meV per GPa.", "A slope of under 1 eV in the volume is within the method's error, so even its sign is unsure."]}, "run_times": {"this_property": ["r²SCAN+rVV10 relaxation in a fixed cell, 9 runs (68 atoms, 60 k-points): from 60 s (4 steps) to 3.9 min (9 steps) on 16 vCPUs (Intel Xeon), summing to 18 min.", "r²SCAN+rVV10 single point with band energies, 3 runs (68 atoms, 15 k-points, bands at 29 k-points): 28 to 44 s each on 16 vCPUs (Intel Xeon), summing to 1.7 min.", "Together these used 5.3 vCPU-hours."]}}